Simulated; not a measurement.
{"formula": "Sr2NiAsO6", "space_group": "Fm-3m", "property": "magnetic ordering temperature, exchange couplings and magnons", "method": {"name": "r²SCAN linear response, with a classical Monte Carlo", "program": "The DFT code and UppASD 6.0.2"}, "notes": ["These values belong to the calculated collinear order, which may well not be the real one, and another order would have others.", "The spins are turned slightly, with all the electrons free to relax, and the energy is mapped on E = −Σ J e·e over pairs of unit vectors, so a positive J favours parallel spins.", "The response leaves out the U with which the crystal was relaxed.", "The model leaves out anisotropy, which can hold a collinear order against a small gain.", "The Curie–Weiss temperature is much rougher than an ordering temperature, and can have the wrong sign where couplings compete.", "A coupling's neighbours are the number of such pairs that an atom of its first site has, on average.", "The remaining notes are on the crystal's structure and ground state.", "r²SCAN+U can choose the wrong magnetic order, or give one to a crystal that really has none."], "caution": "Some of these results are doubtful; see the notes after them.", "structure": {"cell": {"a": 7.735}, "sites": [["Sr", "8c", 0.25, 0.25, 0.25], ["Ni", "4a", 0, 0, 0], ["As", "4b", 0.5, 0.5, 0.5], ["O", "24e", 0.2642, 0, 0]], "relaxed_in": "r²SCAN+U (U = 2.4 eV on Ni)", "starting_structure": "a guess, made by putting other elements into a known structure and scaling its cell"}, "values": {"curie_temperature_K": null, "mean_field_temperature_K": null, "curie_weiss_temperature_K": -72, "model_keeps_the_order": false, "magnon_bandwidth_meV": null, "mean_spins_with_what_they_induce_μB": {"Ni": 3.0}, "chief_couplings": [{"pair": "Ni–Ni", "distance_Å": 5.47, "neighbours": 12, "J_meV": -3.88}, {"pair": "Ni–Ni", "distance_Å": 7.73, "neighbours": 6, "J_meV": 2.8}, {"pair": "Ni–Ni", "distance_Å": 9.47, "neighbours": 24, "J_meV": 0.24}, {"pair": "Ni–Ni", "distance_Å": 10.94, "neighbours": 12, "J_meV": 0.21}]}, "ground_state": {"method": "r²SCAN+U", "program": "dft", "energy_above_hull_meV_per_atom": 164, "magnetic_order": "ferromagnetic"}, "notes_on_the_results": {"notes": ["An oxide or a halide without a gap is often a false metal, whose couplings can be far from the real crystal's.", "In this calculation it is a metal. The moment on O (0.18 μB) counts as induced, and not as a spin. Induced moments are by Hirshfeld's partitioning.", "All of one atom's couplings add up to: Ni −18.7 meV. The model fades them out between 12 and 24 Å, and each sum is of the faded ones, though the chief couplings are given whole.", "Cooled in UppASD, the model ends in another collinear order, 25 meV per spin below this order. In that state the Ni–Ni pairs at 5.47 Å that are parallel in this order have a mean cosine of −0.34, and the Ni–Ni pairs at 9.47 Å that are parallel in this order have a mean cosine of −0.34.", "In a classical Monte Carlo (UppASD) the cooled state orders at 83 K, against 125 K in mean field. Since that state isn't the collinear order that was calculated, neither of its temperatures is given as a value. Couplings from small turns may not hold so far from the calculated order, so they suggest only that turning some spins would lower it.", "The response is on a k-mesh of 729 points, with a smearing of 0.1 eV.", "A metal's distant couplings converge slowly. In our test on 142 metals of up to 16 atoms, by the force theorem, a k-mesh 1.5 times as fine, with the couplings faded out by 36 Å, changed the mean-field temperature by a median 1%. It changed those stiffnesses and magnon speeds that we would give as values by a median 3%, and one in ten by over 14%, and it reversed the order's stability against small turns in 9 of the metals.", "The remaining notes are on the crystal's structure and ground state.", "The crystal's relaxation began in space group I4/m with 10 atoms in the primitive cell, and ended within 0.03 Å of the higher symmetry of space group Fm-3m.", "The Ni ions lie on a symmetry axis and, by a rough count from the net moment, may have their d level partly filled. Uniform strains that split it led to no clearly lower state, but no run started from a Jahn–Teller distortion that alternates from ion to ion. So r²SCAN+U could have missed a gap that needs such a distortion, or an order of the orbitals or charges.", "The crystal comes out as a metal with its U, which suits insulators: a U favours moments, and an order of charges or orbitals that would open a gap can be missed."]}, "run_times": {"this_property": ["r²SCAN single point (10 atoms, 5×5×5 k-mesh, spin-polarised, light settings): 52 s on 4 vCPUs (AMD EPYC).", "r²SCAN single point with exchange couplings (10 atoms, 9×9×9 k-mesh, spin-polarised): 6.7 min on 4 vCPUs (Intel Xeon).", "UppASD, classical Heisenberg Monte Carlo temperature scan with the model's ground state (1 spin and 265 couplings per cell, supercells of some thousands of spins): 2.8 min on 2 vCPUs (AMD EPYC).", "Together these used 36 vCPU-minutes."]}}